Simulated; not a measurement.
{"formula": "LaRh2ZnSi", "space_group": "P4/nmm", "property": "optical response and colour of a metal", "method": {"name": "r²SCAN", "program": "dft", "known_error": "In our tests on 21 metals, its reflectance near 633 nm missed the measured one by 4 percentage points in the median, but by 19 to 28 in copper, TiN and AuAl₂, and in an earlier test by 38 in VN."}, "notes": ["The spectrum is that of independent particles, without local fields or spin–orbit coupling. The free electrons' damping isn't calculated, but taken as 0.1 eV. The transitions between bands are smeared by 0.1 eV, and their lifetimes, which would smooth peaks and dips, are left out.", "A reflectance is a flat surface's at normal incidence, and the colour is that of its mirror reflection in daylight. They and ε are means over polarisations. The film is free-standing and has that mean ε, and the sunlight is AM1.5G. The sphere is far smaller than the wavelength, and a value for a range is a mean over photon energy. The dip is the lowest clear local minimum from 390 to 750 nm, and its place is only rough.", "r²SCAN misplaces the f levels of La, so the transitions from or to them are unreliable.", "The lowest plasmon is taken as the first energy at which ε₁ rises through zero with an ε₂ under 2, or under 5 if that zero is sharp. The strongest peak of energy loss can lie far higher. Over 8 eV ε₁ often grazes zero, so the plasmon can be many eV wide, and another zero could have counted. Its energy hasn't been tested against measurement."], "values": {"unscreened_plasma_energy_of_free_electrons_eV": 3.89, "least_unscreened_plasma_energy_over_polarisations_eV": 3.76, "polarisation_of_plasmon_and_onset": "none, as they are those of the mean ε", "lowest_plasmon_eV": 14.44, "interband_onset_eV": null, "reflectance_percent": {"450 nm": 51, "550 nm": 53, "633 nm": 53, "650 nm": 53}, "permittivity_at_633_nm": {"ε1": 2.3, "ε2": 20}, "dip_in_reflectance": {"wavelength_nm": 480, "reflectance_percent": 48}, "interband_ε2": {"0.5 eV": 55, "0.75 eV": 42, "1 eV": 28, "1.25 eV": 24, "1.5 eV": 25, "2 eV": 20, "3 eV": 18, "5 eV": 6.4}, "colour_CIELAB": {"L*": 77, "a*": 1, "b*": 1, "C*": 2}, "sunlight_absorbed_by_an_opaque_piece_percent": 43, "daylight_through_a_10_nm_film_percent": 23, "width_of_hyperbolic_range_eV": 0.0, "absorption_of_a_small_sphere_in_water_um2_per_um3": {"400 to 700 nm": 14, "700 to 1350 nm": 5.2}, "mean_interband_ε2_from_800_to_2500_nm": 33}, "structure": {"origin_choice": 2, "cell": {"a": 4.115, "c": 10.559}, "sites": [["La", "2c", 0.25, 0.25, 0.2534], ["Rh", "2a", 0.75, 0.25, 0], ["Rh", "2c", 0.25, 0.25, 0.6528], ["Zn", "2b", 0.75, 0.25, 0.5], ["Si", "2c", 0.25, 0.25, 0.8826]], "relaxed_in": "r²SCAN", "starting_structure": "a guess, made by putting other elements into another crystal's structure, and relaxing or resizing it with learned potentials"}, "ground_state": {"method": "r²SCAN", "program": "dft", "energy_above_hull_meV_per_atom": 0, "magnetic_order": "none"}, "notes_on_the_results": {"notes": ["The free electrons' plasma energy is 3.89 eV (4.0 across c and 3.8 along c). The mean ε₁ first rises through zero at 1.17 eV, but with an ε₂ of 24 that is too damped to count as a plasmon. The lowest zero that is sharp, or has little loss, is the plasmon at 14.44 eV.", "The mean ε₂ of the transitions between bands is already over 1 at 0.3 eV, the lowest energy that is looked at, so no onset is given. A clear window, in which it stays under 1 just above the plasmon, is looked for only where the plasmon lies under 5 eV.", "At 633 nm, by axis, ε is 4.9 + 23i across c and −3.1 + 13i along c.", "The absorption of a small sphere of it in water has no strong, clear peak between 0.5 and 5 eV, but rises to 66 μm² per μm³ by 5 eV. The sphere's plasmon needs ε₁ near −3.5 and a small ε₂.", "From 0.94 eV to 2.18 eV, ε₁ is negative for one polarisation and positive for another, and that is the widest of several such stretches. But to count as hyperbolic it has to be larger in size than ε₂ in both, and no such range is 0.05 eV wide. Within that stretch it comes nearest at 1.37 eV, where ε is 9.7 + 27i across c and −8.7 + 24i along c."]}, "run_times": {"this_property": ["r²SCAN single point with independent-particle optics (10 atoms, 324 k-points, 162-point k-mesh for the optics, 161 bands, k·p interpolation between the k-points): 2.0 min on 4 vCPUs (AMD EPYC)."]}}